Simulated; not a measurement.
{"formula": "C10H24GaN3", "space_group": "P-1", "property": "spin–orbit splittings at the band edges", "method": {"name": "r²SCAN with spin–orbit coupling", "program": "dft", "known_error": "In our tests on 11 semiconductors with no atom heavier than tellurium, r²SCAN's split-off energies were typically 5% under the measured ones (in Carrier and Wei, arXiv:cond-mat/0403409), while its gaps are usually too narrow, and its spin splittings have had only one test against measurement (Sakano et al., arXiv:1205.3005)."}, "notes": ["The bands, and so the gap, were made self-consistent with spin–orbit coupling, with no atom moved.", "The crystal has an inversion, which with time reversal keeps every level twofold, so no band's spins are split.", "The remaining notes are on the crystal's structure and ground state.", "In a crystal of molecules, the gap in r²SCAN+rVV10 was typically 35 to 45% narrower than by G₀W₀ in our tests."], "values": {"r²SCAN_gap_without_the_coupling_eV": 4.63, "r²SCAN_gap_with_the_coupling_eV": 4.63, "valence_top_at": "Γ", "conduction_bottom_at": "Γ", "valence_spin_splitting_meV": 0, "valence_spin_splitting_coefficient_α_eV_Å": 0, "conduction_spin_splitting_meV": 0, "conduction_spin_splitting_coefficient_α_eV_Å": 0}, "structure": {"cell": {"a": 8.336, "b": 9.173, "c": 9.502, "alpha": 69.36, "beta": 64.16, "gamma": 72.33}, "sites": [["N", "2i", 0.0438, 0.3481, 0.3958], ["N", "2i", 0.2316, 0.1086, 0.3159], ["N", "2i", 0.2285, 0.1546, 0.5516], ["H", "2i", 0.0305, 0.0007, 0.6691], ["H", "2i", 0.052, 0.0949, 0.793], ["H", "2i", 0.0924, 0.2913, 0.1827], ["H", "2i", 0.1079, 0.8401, 0.4728], ["H", "2i", 0.1179, 0.4548, 0.8948], ["H", "2i", 0.1463, 0.2541, 0.9119], ["H", "2i", 0.1902, 0.6841, 0.6127], ["H", "2i", 0.1837, 0.7091, 0.9243], ["H", "2i", 0.2201, 0.6537, 0.4277], ["H", "2i", 0.2225, 0.9391, 0.7251], ["H", "2i", 0.2448, 0.7645, 0.142], ["H", "2i", 0.2536, 0.3844, 0.4323], ["H", "2i", 0.2787, 0.3413, 0.1898], ["H", "2i", 0.2649, 0.0574, 0.1058], ["H", "2i", 0.3072, 0.5173, 0.9641], ["H", "2i", 0.3487, 0.5674, 0.1881], ["H", "2i", 0.3963, 0.9192, 0.2169], ["H", "2i", 0.3996, 0.479, 0.6426], ["H", "2i", 0.3931, 0.9671, 0.4496], ["H", "2i", 0.4165, 0.6804, 0.8856], ["H", "2i", 0.4178, 0.2824, 0.6439], ["H", "2i", 0.4508, 0.3231, 0.7971], ["H", "2i", 0.4511, 0.1575, 0.3368], ["H", "2i", 0.4614, 0.1053, 0.096], ["Ga", "2i", 0.0027, 0.4049, 0.7074], ["C", "2i", 0.1288, 0.7121, 0.5234], ["C", "2i", 0.1265, 0.0423, 0.6904], ["C", "2i", 0.1419, 0.3178, 0.5091], ["C", "2i", 0.1651, 0.276, 0.2604], ["C", "2i", 0.1668, 0.3687, 0.8227], ["C", "2i", 0.243, 0.6451, 0.1431], ["C", "2i", 0.2902, 0.6378, 0.9708], ["C", "2i", 0.3368, 0.0924, 0.4125], ["C", "2i", 0.3447, 0.0446, 0.1765], ["C", "2i", 0.369, 0.363, 0.7217]], "relaxed_in": "r²SCAN+rVV10", "starting_structure": "a measured one from the Crystallography Open Database"}, "ground_state": {"method": "r²SCAN+rVV10", "program": "dft", "energy_above_hull_meV_per_atom": 160, "magnetic_order": "none"}, "notes_on_the_results": {"notes": ["Without the coupling, neither edge is a threefold level that lies clear of the other bands, so no split-off energy is given.", "The remaining notes are on the crystal's structure and ground state.", "Its volume ends 6% smaller than in the measured structure from which it began. The calculation leaves out thermal and zero-point expansion."]}, "run_times": {"this_property": ["r²SCAN single point, 2 runs (76 atoms): 11 s (3×3×3 k-mesh) and 28 s (80 k-points) on 16 vCPUs.", "r²SCAN single point with band energies, 2 runs (76 atoms, 3×3×3 k-mesh): 12 s (bands at 7 k-points) and 40 s (bands at 96 k-points) on 16 vCPUs.", "r²SCAN+SOC single point with band energies (76 atoms, 3×3×3 k-mesh, with a search for the band edges over many further k-points): 30 s on 16 vCPUs (AMD EPYC).", "Together these used 32 vCPU-minutes."]}}